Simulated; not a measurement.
{"formula": "NbO(AsO4)", "space_group": "P4/n", "property": "point defect", "of": {"defect": "Mo on As's site"}, "method": {"name": "DD-RSH-CAM supercell at one k-point, with the atoms held where r²SCAN left them after a search in PBEsol, and corrected for its size", "program": "VASP 6.6.1, with our DFT code for the band gap and the permittivities, and pydefect 0.10.1 for the correction", "known_error": "Seventeen donors' levels were 0.19 eV from measured ones on average, but the six deeper than 0.1 eV were 0.4 off and the worst 1.7."}, "notes": ["Charges from +1 to −1 were calculated, in a supercell of 84 atoms whose images lie 10.1 Å apart. There, at one mean-value k-point, away from Γ, VASP relaxed nine defect structures with PBEsol, and then, with r²SCAN, the best at each charge that the defect held. A relaxation stops, often at its first step in the second functional, once it is predicted to gain under 4 meV more in the first or 8 meV in the second, and that gain is counted. One that runs out of steps may have up to 50 meV left. The size correction (after Kumagai and Oba) uses a static permittivity of 7.8 to 16.2 by axis.", "Only the nearest neighbours are listed, so longer bonds may be left out.", "The remaining notes are on the crystal's structure and ground state.", "In a wide-gap oxide of Ti, V, Nb, Ta, Mo or W, the gap in r²SCAN is typically 0 to 15% below the measured edge of absorption, by our tests."], "caution": "Some of these results are doubtful; see the notes after them.", "structure": {"origin_choice": 2, "cell": {"a": 6.569, "c": 4.083}, "sites": [["Nb", "2c", 0.25, 0.25, 0.2932], ["As", "2a", 0.25, 0.75, 0], ["O", "2c", 0.25, 0.25, 0.7257], ["O", "8g", 0.0464, 0.6974, 0.7675]], "relaxed_in": "r²SCAN", "starting_structure": "a calculated one, made by putting other elements into a structure from the Materials Project or the Crystallography Open Database and relaxing it with the learned potential PET-OMat"}, "values": {"host_band_gap_eV": 6.33, "stable_charges": [1, 0], "further_charges_may_be_stable": true, "transition_levels": [{"charges": "+1/0", "above_valence_band_eV": 4.53, "below_conduction_band_eV": 1.8}]}, "ground_state": {"method": "r²SCAN", "program": "our DFT code", "energy_above_hull_meV_per_atom": 0, "magnetic_order": "none"}, "notes_on_the_results": {"notes": ["VASP then ran DD-RSH-CAM on two of the defect's structures and on the perfect cell, with the atoms held. Those are the states that were stable in r²SCAN or might become so, with any other spin that lay lowest in PBEsol but that neither of the two could hold, and the hybrid hasn't tested any other charge. The valence-band top is the perfect cell's highest level, moved by r²SCAN's step from its k-point to the true top, and the gap of 6.3 eV is DD-RSH-CAM's by our DFT code. DD-RSH-CAM's share of exact exchange falls from 100% at short range to 25% at long range, which is the inverse of the crystal's electronic permittivity, and is half way between at 0.3 Å. Where a band edge is made of d levels whose shell isn't full, DD-RSH-CAM's gap can be far too wide: by 1 to 3 eV in the monoxides from MnO to NiO (Liu et al., 2020, J. Phys.: Condens. Matter 32, 015502). In our tests it is 0.7 eV too wide in TiO₂, whose shell is empty, and in LiCoO₂, whose cobalt has no moment, it is 6.5 eV where HSE06 gives 4.2.", "As the Fermi level rises through the gap, the defect's charge goes from +1 to 0. (+1/0) lies 4.53 eV above the valence-band top and 1.80 eV below the conduction-band bottom. No negative state was found to be stable in the gap (but no starting structure put a second electron into the first one's distortion).", "Counting from the valence-band top, the study from r²SCAN's energies, in HSE06's gap of 4.8 eV, has (+1/0) at 3.94 eV. That puts (+1/0) 0.90 eV below HSE06's conduction-band bottom. That study's energy at a charge of 0 isn't plain r²SCAN's, whose self-interaction tends to spread a carrier. The trapped electron's energy is taken from its orbital, as calculated in the same structure without that carrier.", "At a charge of +1, it has 4 O at 1.76 Å, where As had 4 O at 1.68 Å. At a charge of 0, with one unpaired electron and 79% of the atoms' spin on one Mo, it has 4 O at 1.80 Å, where As had 4 O at 1.68 Å.", "At a charge of +1, DD-RSH-CAM leaves a force of 1.0 eV/Å, net of any in the perfect cell, on an atom, so that state might gain up to some tenths of an eV by relaxing. With self-interaction taken out, the study in r²SCAN traps an electron 0.90 eV from the conduction-band bottom, at a charge of 0. Methods can differ by half an eV or more on such a carrier, even on one structure.", "Where Mo has a partly filled d or f shell, its levels are less sure, since its structures and spins come from semilocal functionals, and a hybrid too can misplace such a shell. At a charge of −1 the extra electrons spread widely from each of the search's usual starting structures that settled in PBEsol, whose conduction band lies too low. So three distorted starting structures were relaxed again at a k-point where that band lies 0.44 eV higher. None gave a settled structure with those electrons localised in the gap. A DX centre isn't ruled out."]}, "run_times": {"this_property": ["Our DFT code, r²SCAN DFPT permittivity and Born charges with their ground state (14 atoms, 48 k-points, further k-points of its own for the field's response): 22 s on 4 vCPUs (AMD EPYC 9R45).", "Our DFT code, RPA@r²SCAN dielectric matrix at one q-point with its ground state (14 atoms, 2 k-points, 735 empty bands, 150 eV screening cutoff): 11 s on 16 vCPUs (AMD EPYC).", "Our DFT code, DD-RSH-CAM single point (14 atoms, 45 k-points): 21 s on 16 vCPUs (AMD EPYC).", "Our DFT code, DD-RSH-CAM's screened stand-in single point with band energies (14 atoms, 45 k-points, bands at 2 k-points): 46 s on 16 vCPUs (Intel Xeon).", "Our DFT code, r²SCAN single point (14 atoms, 48 k-points): 6 s on 4 vCPUs (AMD EPYC).", "Our DFT code, HSE06 single point with band energies (14 atoms, 45 k-points, bands at 2 k-points): 24 s on 16 vCPUs (Intel Xeon).", "Our DFT code, r²SCAN single point with band energies (14 atoms, 128 k-points, bands at 4 k-points): 11 s on 4 vCPUs (Intel Xeon).", "Our DFT code, r²SCAN DFPT Γ-point phonons, permittivity and Born charges with their ground state (14 atoms, 48 k-points, further k-points of its own for the field's response): 87 s on 4 vCPUs (AMD EPYC).", "pydefect, finite-size charge corrections, 15 runs: 2 to 5 s each on 4 vCPUs, summing to 46 s.", "Its runs, timed or not, include those on the perfect crystal, and the semilocal search for the defect's structures."]}}